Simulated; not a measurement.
{"formula": "Ti3RhZn2", "space_group": "P4mm", "property": "orbital make-up of the electronic states", "method": {"name": "r²SCAN, with Löwdin's projections of the states", "program": "our DFT code", "known_error": "In our tests on 61 crystals, our DFT code and VASP agreed within 0.05 eV on a centre and 1 point on a share nine times in ten, but another choice of orbitals often changes a share by 10 to 60% of itself, and typically moves a centre by 0.1 eV, or by 0.3 for an early metal's d and 0.7 for a metal's p."}, "notes": ["Our DFT code projects the states on free atoms' orbitals, made orthogonal by Löwdin's method, and our own script averages over energy, so counts and shares are approximate.", "A shell's centre is the mean energy of the middle 80% of its filled states, over all its element's atoms, and its marks are the means around their 10% and 90% points. Its count includes its share of the bonds, so a formally empty shell has one too.", "In our tests against measurement (in arXiv:1505.05245 and arXiv:2007.11150), r²SCAN put the d states of Zn and Cd 1.6 to 3.2 eV too high.", "Energies are from the Fermi level, and states are counted down to −12 eV, or −17 for Ti 3d and Zn 3d. A shell may have gaps between its marks, so its centre is a mean and needn't be a level. Weight in a distant band can pull a mark far out, and the centre too.", "Densities of states are of both spins, and are converged to about 5%, except beside narrow peaks and in dips. Those at the Fermi level are averaged over about 0.1 eV, so beside a steep edge they take in its tail.", "The rest of the states lies in shells that aren't named, such as most elements' outer s, or in no orbital, as between the atoms. Most metals' empty p shells aren't projected on, so their neighbours' counts and shares take in part of that weight."], "caution": "The crystal's structure or ground state is in some doubt; see the notes after the results.", "structure": {"cell": {"a": 3.14, "c": 9.252}, "sites": [["Ti", "1a", 0, 0, 0], ["Ti", "1a", 0, 0, 0.3436], ["Ti", "1b", 0.5, 0.5, 0.5263], ["Rh", "1b", 0.5, 0.5, 0.8552], ["Zn", "1a", 0, 0, 0.6963], ["Zn", "1b", 0.5, 0.5, 0.1722]], "relaxed_in": "r²SCAN", "starting_structure": "a calculated one from the Open Quantum Materials Database"}, "values": {"filled_shells": {"Ti 3d": {"electrons_per_atom": 3.0, "centre_eV": -1.61, "lower_mark_eV": -4.1, "upper_mark_eV": -0.4}, "Rh 4d": {"electrons_per_atom": 8.5, "centre_eV": -3.1, "lower_mark_eV": -4.8, "upper_mark_eV": -1.7}, "Zn 3d": {"electrons_per_atom": 9.9, "centre_eV": -7.37, "lower_mark_eV": -7.7, "upper_mark_eV": -7.1}}, "states_at_the_fermi_level_per_eV_per_atom": 0.59, "mean_states_per_eV_per_atom_in_ranges_from_the_fermi_level": {"−1.5 to 0 eV": 0.83, "−0.3 to 0 eV": 0.53, "0 to 0.3 eV": 0.74, "0 to 1.5 eV": 1.03}, "shares_at_the_fermi_level_percent": {"Ti 3d": 65, "Rh 4d": 17, "Zn 3d": 1, "the rest": 17}, "states_at_the_fermi_level_per_eV_per_atom_of_its_element": {"Ti 3d": 0.77, "Rh 4d": 0.62, "Zn 3d": 0.013}}, "ground_state": {"method": "r²SCAN", "program": "our DFT code", "energy_above_hull_meV_per_atom": 68, "magnetic_order": "antiferromagnetic", "kind_of_order_is_decided_in_this_method": false}, "notes_on_the_results": {"notes": ["Within 1.5 eV of the Fermi level the density of states, per eV and atom and averaged over about 0.1 eV, is highest (1.54) at +0.85 eV. Within 1.5 eV of the Fermi level it is lowest (0.50) at −0.20 eV.", "The remaining notes are on the crystal's structure and ground state.", "The magnetic order is undecided, since the lowest states are too close to rank with confidence. Only some starts reach its moments, and DFT often gives such a metal moments that the real one lacks, so this one's may not be real."]}, "run_times": {"this_property": ["Our DFT code, r²SCAN single point with density of states (12 atoms, 256 k-points, 1,575-point k-mesh for the density of states, spin-polarised): 44 s on 16 vCPUs (AMD EPYC)."]}}